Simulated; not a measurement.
{"material": "amorphous Sb₂₅As₁₄Se₆₁", "nominal_atomic_percent": {"As": 14.0, "Sb": 25.0, "Se": 61.0}, "how_its_cells_were_made": "A learned potential (a NEP) cooled 6 melts of about 100 atoms (starting temperature 1200 K) at 0.7 K/ps, under 0.3 GPa, and another, PET-MAD, annealed them. VASP, in r²SCAN+rVV10 without spin, then relaxed each glass's atoms and volume at 0 K. The melts were cooled under a load, which was chosen to bring six trial glasses near their measured densities. So fast a quench leaves more disorder than a real glass has, and the composition may really crystallise or unmix.", "cell": "Number 1 of 6. One cell's values scatter about the glass's.", "atoms_in_the_cell": {"As": 14, "Sb": 24, "Se": 60}, "structure": {"method": "A learned potential's quench, last relaxed in r²SCAN+rVV10 by our DFT code.", "cubic_cell_side_angstrom": 14.234, "positions_angstrom": {"As": [[12.57, 13.16, 10.26], [6.99, 10.07, 2.17], [10.97, 10.43, 0.22], [9.26, 12.45, 9.88], [2.46, 0.56, 4.6], [7.77, 12.69, 13.75], [9.79, 2.39, 7.7], [14.03, 1.66, 6.98], [9.77, 7.3, 9.51], [8.8, 10.62, 6.35], [6.5, 4.03, 7.89], [6.62, 1.52, 1.17], [4.95, 6.46, 9.63], [13.98, 12.46, 5.32]], "Sb": [[0.95, 3.77, 9.77], [14.03, 10.86, 12.36], [2.64, 4.68, 6.27], [12.2, 0.44, 0.51], [0.16, 3.19, 13.57], [8.68, 7.9, 13.37], [10.26, 3.63, 0.49], [5.79, 13.38, 4.05], [11.92, 5.37, 3.25], [3.35, 9.17, 7.46], [0.23, 9.61, 1.77], [6.08, 7.88, 5.06], [0.26, 7.44, 4.89], [5.0, 6.47, 13.43], [2.75, 13.13, 10.53], [6.05, 13.82, 8.65], [11.66, 5.41, 11.75], [10.42, 13.8, 5.03], [13.18, 7.55, 8.39], [3.86, 3.72, 2.82], [3.67, 10.91, 13.38], [1.82, 6.37, 1.27], [5.75, 2.91, 11.46], [8.25, 3.82, 4.72]], "Se": [[4.73, 11.75, 9.53], [4.89, 3.85, 5.22], [2.56, 4.01, 0.32], [7.47, 1.97, 6.97], [6.21, 3.83, 1.52], [8.47, 1.75, 13.9], [2.08, 2.2, 7.51], [7.5, 12.65, 6.03], [2.13, 10.54, 11.15], [0.4, 1.19, 0.99], [11.08, 5.29, 9.18], [13.05, 2.37, 9.11], [2.72, 7.69, 13.45], [8.64, 5.3, 13.19], [3.24, 7.61, 5.43], [10.1, 8.45, 1.26], [8.16, 10.4, 10.48], [4.51, 1.52, 9.63], [0.23, 13.54, 7.45], [0.07, 9.29, 6.72], [11.12, 2.01, 2.35], [5.07, 9.9, 3.55], [10.66, 12.88, 11.77], [13.7, 5.64, 6.64], [4.14, 6.36, 2.44], [10.81, 8.39, 7.66], [12.48, 11.31, 1.89], [13.64, 8.25, 14.03], [6.0, 8.93, 7.44], [3.83, 13.48, 12.87], [11.65, 2.2, 12.81], [11.18, 7.98, 11.45], [12.07, 7.86, 3.84], [12.29, 5.54, 0.64], [10.71, 0.2, 7.57], [7.77, 14.16, 10.59], [3.62, 0.92, 2.52], [1.61, 2.1, 11.65], [1.52, 11.57, 0.52], [7.58, 4.08, 10.07], [8.52, 9.05, 4.61], [3.89, 4.79, 11.09], [7.99, 5.57, 6.78], [7.05, 10.72, 12.55], [2.76, 7.37, 9.31], [1.42, 4.06, 4.06], [13.06, 10.85, 9.82], [10.99, 11.33, 5.55], [7.66, 0.83, 3.24], [10.61, 3.05, 5.53], [5.85, 7.89, 11.37], [9.34, 5.37, 2.76], [6.63, 7.87, 0.9], [12.89, 0.02, 4.16], [1.86, 12.49, 4.14], [5.93, 12.02, 1.01], [9.51, 12.15, 1.17], [14.23, 5.63, 11.55], [4.43, 0.24, 5.99], [14.05, 13.49, 12.15]]}}, "density": {"method": "The volume that VASP's r²SCAN+rVV10 gave after the learned potential's quench.", "known_error": "It was about 4% under the measured density in 32 chalcogenide glasses and films.", "g_per_cm3": 5.02}, "thermal_conductivity": {"method": "Calculated by the harmonic theory of Allen and Feldman, in r²SCAN+rVV10 without spin, by our plane-wave PAW DFT code. That relaxed the cell's atoms again at its volume, to 0.003 eV/Å, and found its force constants by perturbation theory, at 300 eV and Γ. They were interpolated to 4×4×4 wavevectors. The long-ranged forces of the Born charges are left out in this cell, where the filled and empty levels at that k-point, which may be a defect's, lie within 0.5 eV, and the levels there are smeared by 0.05 eV. A mode's diffusivity sums its couplings to the others by the heat flux, and we gave that sum's delta function a Gaussian's standard deviation of 0.36 meV, which is four spacings of the lower half of the modes. The modes have Bose–Einstein statistics, and the structure is frozen at every temperature. Anharmonicity, the long free paths of sound waves, any electrons' heat and a film's interfaces are left out.", "known_error": "It usually reads low, and it failed its check on changes. For about 35 chalcogenide glasses and films at room temperature, it gave a median of about 0.75 of the measured value, and 0.6 to 1.15 for eight in ten. Most bulk selenides read about 0.7, as did Ge₂Sb₂Te₅, the best-measured film, while one laboratory's films and two Te-rich glasses mostly read high. It followed the changes among bulk Ge–Ga–Se glasses, but among like tellurides it did worse than assuming none. Other temperatures are unchecked, and many such glasses soften or crystallise below 600 K.", "cautions": ["Some of these results are doubtful; see the notes after them."], "at_300_k_w_per_m_k": 0.17, "along_x_y_and_z_at_300_k_w_per_m_k": [0.21, 0.144, 0.157], "by_temperature_w_per_m_k": {"100 K": 0.156, "150 K": 0.164, "200 K": 0.168, "250 K": 0.169, "300 K": 0.17, "400 K": 0.171, "500 K": 0.172, "600 K": 0.172}, "notes_on_the_results": {"cautions": ["In this cell, halving or doubling the Gaussian changes the value at 100 K by 11%."]}}, "run_times": ["r²SCAN+rVV10 relaxation, perturbation theory and Allen–Feldman sums in our DFT code (98 atoms): 961 s on 16 vCPUs (AMD EPYC)."]}